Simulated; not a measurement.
{"formula": "Eu3Sc2Sb3O14", "space_group": "Cm", "property": "band gap", "method": {"name": "HSE06, without phonons or spin–orbit coupling", "program": "our DFT code", "known_error": "In our tests on three rock-salt chalcogenides of divalent europium, HSE06's gap was 1 to 1.5 eV narrower than the measured one, and we have no test on its other compounds."}, "notes": ["With divalent europium this gap depends on the code: VASP's is usually about 0.3 eV narrower than our DFT code's.", "HSE06's band edges were sought on its k-mesh, at points where the ground state's bands lie at or near their edges, and where its own levels pointed to a narrower gap. So a place that symmetry doesn't fix is usually taken from those bands, and is only rough.", "HSE06 with spin–orbit coupling isn't set up here for magnets.", "Spin–orbit coupling, which is left out, may change this gap.", "Coordinates of k are in the reciprocal axes of the conventional cell.", "The remaining notes are on the crystal's structure and ground state.", "r²SCAN puts Eu's filled 4f levels too high, which narrows the gap of a compound of divalent Eu or closes it, and its volume can be 5% too small.", "Without a U, r²SCAN can turn an insulating oxide or halide with moments into a metal.", "r²SCAN can choose the wrong magnetic order in a metal."], "caution": "The crystal's structure or ground state is in some doubt; see the notes after the results.", "structure": {"cell": {"a": 12.74, "b": 7.419, "c": 7.38, "beta": 124.59}, "sites": [["Eu", "2a", 0, 0, 0], ["Eu", "4b", 0.244, 0.2492, 0.5082], ["Sc", "2a", 0.4971, 0, 0.0068], ["Sc", "2a", 0.9687, 0, 0.4514], ["Sb", "2a", 0.4977, 0, 0.5097], ["Sb", "4b", 0.2473, 0.2488, 0.0064], ["O", "2a", 0.1023, 0, 0.3912], ["O", "2a", 0.1818, 0, 0.9455], ["O", "2a", 0.4141, 0, 0.6624], ["O", "2a", 0.5746, 0, 0.3455], ["O", "2a", 0.8213, 0, 0.0976], ["O", "2a", 0.8848, 0, 0.6112], ["O", "4b", 0.1195, 0.3015, 0.6891], ["O", "4b", 0.1286, 0.2919, 0.088], ["O", "4b", 0.3672, 0.2114, 0.9268], ["O", "4b", 0.3817, 0.2104, 0.332]], "relaxed_in": "r²SCAN", "starting_structure": "a guess, made by putting other elements into another crystal's structure, and relaxing or resizing it with learned potentials"}, "values": {"band_gap_eV": 0.21, "gap_type": "direct", "valence_top_at": "near k = (0.03, 0.33, 0.46)", "conduction_bottom_at": "near k = (0.03, 0.33, 0.46)", "least_direct_gap_eV": 0.21, "band_gap_with_spin_orbit_eV": null}, "ground_state": {"method": "r²SCAN", "program": "our DFT code", "energy_above_hull_meV_per_atom": 0, "band_gap_eV": 0.0, "band_gap_with_spin_orbit_eV": 0.0, "magnetic_order": "ferromagnetic", "kind_of_order_is_decided_in_this_method": false}, "notes_on_the_results": {"notes": ["Both edges belong to the majority spin.", "The valence bands are as high at the zone-boundary point k = (0.5, 0.5, −0.5), to within 0.01 eV.", "The remaining notes are on the crystal's structure and ground state.", "The magnetic order is undecided, since the lowest states are too close to rank with confidence."]}, "run_times": {"this_property": ["Our DFT code, HSE06 single point with band energies, 3 runs (22 atoms, 60 k-points, spin-polarised): from 64 min (bands at 6 k-points) to 88 min (bands at 15 k-points) on 16 vCPUs (Intel Xeon), summing to 3.8 h.", "Our DFT code, HSE06 single point with band energies (22 atoms, 60 k-points, bands at 6 k-points, spin-polarised): 42 min on 32 vCPUs (Intel Xeon).", "Our DFT code, PBEsol+U single point (22 atoms, 2×2×2 k-mesh, spin-polarised): 77 s on 4 vCPUs (Intel Xeon).", "Our DFT code, PBEsol+U search for the lowest filling of the orbitals (22 atoms, 2×2×2 k-mesh, spin-polarised, light settings): 9.5 min on 4 vCPUs (Intel Xeon).", "Our DFT code, PBEsol+U single point (22 atoms, 2×2×2 k-mesh, spin-polarised): 13 s on 4 vCPUs (Intel Xeon).", "Together these used 84 vCPU-hours."]}}